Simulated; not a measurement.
{"formula": "LaTiNbO6", "space_group": "C2", "property": "electronic permittivity and Born charges", "method": {"name": "HSE06 perturbation theory, with the ions held, on the structure from r²SCAN", "program": "dft", "known_error": "In our tests of HSE06 on 19 crystals without moments, the electronic permittivity was typically 2% from the measured one, and at worst 35% too low."}, "notes": ["The indices and the reflectance, at normal incidence, hold well below the gap and above the vibrations, and the polarisability is by Clausius and Mossotti's relation. A single permittivity is a mean over directions, and the single index and the reflectance follow from the mean electronic permittivity. The principal indices are listed lowest first, and the birefringence is their spread.", "Tensors have x along a and y in the plane of a and b, and a Born tensor is that of the atom at its site's listed position, with a row for each direction of the field. An element's sites are numbered in the structure's order.", "The structure's stability wasn't tested in HSE06.", "The remaining notes are on the crystal's structure and ground state.", "In a wide-gap oxide of Ti, V, Nb, Ta, Mo or W, the gap in r²SCAN is typically 0 to 15% below the measured edge of absorption, by our tests."], "values": {"electronic_permittivity": 4.42, "refractive_index": 2.1, "principal_refractive_indices": [1.952, 2.161, 2.189], "birefringence": 0.236, "reflectance_below_the_gap": 0.126, "electronic_polarisability_Å3_per_formula_unit": 15.1, "electronic_permittivity_tensor": [[4.05, 0, -0.42], [0, 4.67, 0], [-0.42, 0, 4.55]], "born_charges_e": [{"site": "La1", "mean": 4.6, "tensor": [[5.21, 0, 0.04], [0, 4.22, 0], [0.08, 0, 4.38]]}, {"site": "La2", "mean": 4.6, "tensor": [[5.22, 0, 0.16], [0, 4.26, 0], [0.06, 0, 4.32]]}, {"site": "Ti", "mean": 5.02, "tensor": [[3.76, 0.21, -1.11], [0.2, 5.85, -0.34], [-1.1, 0.44, 5.45]]}, {"site": "Nb", "mean": 6.03, "tensor": [[4.67, -0.23, -1.17], [-0.05, 6.91, 0.19], [-1.13, -0.49, 6.5]]}, {"site": "O1", "mean": -2.59, "tensor": [[-1.79, -1.12, 0.45], [-1.11, -2.67, 0.56], [0.32, 0.37, -3.32]]}, {"site": "O2", "mean": -2.6, "tensor": [[-2.3, -0.63, 0.04], [-0.69, -2.23, 0.2], [0.09, 0.23, -3.28]]}, {"site": "O3", "mean": -2.64, "tensor": [[-2.17, 0.52, -0.04], [0.59, -2.23, -0.23], [0, -0.24, -3.51]]}, {"site": "O4", "mean": -2.57, "tensor": [[-1.7, 0.95, 0.4], [0.98, -2.41, -0.43], [0.37, -0.27, -3.61]]}, {"site": "O5", "mean": -2.61, "tensor": [[-2.86, 0.7, 0.71], [0.56, -3.67, -0.62], [0.7, -0.26, -1.31]]}, {"site": "O6", "mean": -2.63, "tensor": [[-2.83, -0.45, 0.63], [-0.35, -3.78, 0.53], [0.68, 0.18, -1.28]]}]}, "structure": {"cell": {"a": 11.191, "b": 8.858, "c": 5.273, "beta": 115.06}, "sites": [["La", "2a", 0, 0, 0], ["La", "2b", 0, 0.3796, 0.5], ["Ti", "4c", 0.236, 0.6059, 0.2023], ["Nb", "4c", 0.2304, 0.77, 0.6955], ["O", "4c", 0.1411, 0.6063, 0.7931], ["O", "4c", 0.1406, 0.1498, 0.4041], ["O", "4c", 0.141, 0.2279, 0.9029], ["O", "4c", 0.1406, 0.7678, 0.2865], ["O", "4c", 0.1404, 0.9343, 0.7724], ["O", "4c", 0.1462, 0.4467, 0.2785]], "relaxed_in": "r²SCAN", "starting_structure": "a calculated one from the Materials Project"}, "ground_state": {"method": "r²SCAN", "program": "dft", "energy_above_hull_meV_per_atom": 14, "magnetic_order": "none"}, "notes_on_the_results": {"notes": ["The remaining notes are on the crystal's structure and ground state.", "The crystal lies 14 meV per atom above another structure of this formula, one from the Materials Project in space group Pna2_1."]}, "run_times": {"this_property": ["HSE06 single point (18 atoms, 12 k-points): 16 s on 16 vCPUs (Intel Xeon).", "HSE06 DFPT permittivity and Born charges with their ground state (18 atoms, 12 k-points, further k-points of its own for the field's response): 51 s on 16 vCPUs (AMD EPYC).", "Together these used 18 vCPU-minutes."]}}